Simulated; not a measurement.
{"material": "amorphous Al₀.₉B₀.₁O₁.₅ on 4H-SiC", "family": "amorphous insulators on GaN and silicon carbide", "design": {"channel": "4H-SiC", "host": "Al", "guest": "B", "share": 0.1, "nitrogen": 0}, "what": "one cell of amorphous Al₀.₉B₀.₁O₁.₅", "formula": "Al45B5O75", "method": "Quenched from the melt with the learned potential PET-MAD, which also gave the vibrations, and relaxed with its cell in r²SCAN (our DFT code). The gap with vibrations is from one snapshot, so its difference from the gap at rest is noisy. A gap is at Γ. It passes over one filled level for every 20 anions, and up to as many empty ones that are spread over fewer than ten atoms. Our DFT code is version 0.2.0, and VASP is version 6.6.1, in our patched build r10. PET-MAD gives forces in two ways, as the gradient of its energy and by a quicker direct prediction, which needn't agree with it. This cell was quenched with the gradient, and the glasses in the method's own check against measurements with the direct forces. The optical permittivity is from r²SCAN in VASP.", "check_against_measurements": {"summary": "Barriers for holes were compared with 18 photoemission values from three groups, mostly of simple oxides on GaN. A change of insulator within one group's values was 0.63 eV off, against 1.03 eV for predicting no change, but among the metal oxides alone it was hardly better than predicting no change. Barriers for electrons failed the same check (1.6 eV off, no better than no change), and oxynitrides, the interface's own dipole and the other properties are unchecked.", "properties": {"barrier for holes": {"bar": "missed, with an error in a change of 0.63 eV, where 0.5 was allowed and predicting no change gives 1.03", "least_change_taken_as_resolved": "0.65 eV"}}, "failed": {"barrier for electrons": "an error in a change of 1.63 eV, against a bar of 0.50 and 1.60 for predicting no change"}}, "known_limit": "Against 12 measured cases on GaN and SiC, ten of this method's conduction edges were within about 0.8 eV, as often high as low. MgO's was about 3 eV too low, and that of an oxide of Al and Ti 1.5 eV too high. So a change in the barrier for electrons between insulators was no better than predicting none.", "caveats": ["By our own rule, a cell is partly crystallised if its cations' strongest Bragg peak is over half a perfect crystal's. Glassy ones have 0.15 to 0.4 of it, and some lie between.", "The hybrid's gaps of these glasses can miss those of real films by about 2 eV either way. Silica's is 9.9 eV against a measured 8.9 (Afanas'ev and Stesmans, 2000), and MgO's barriers on GaN are 2.3 eV for holes and 0.1 for electrons, against a measured 1.2 and 2.8 (Supardan and colleagues, 2019)."], "quench_ps": 13.8, "partly_crystallised": false, "density_g_cm3": 2.965, "optical_permittivity_zz": 2.701, "gap_ev": {"r2scan": 4.48, "hse06": 5.572, "dielectric_dependent_pbe0": 7.537, "dielectric_dependent_pbe0_with_vibrations": 7.232}, "cations": {"Al": {"anions_around": 4.444, "median_bond_angstrom": 1.805}, "B": {"anions_around": 3.2, "median_bond_angstrom": 1.405}}, "largest_force_left_ev_angstrom": 0.033, "structure_from_learned_potential": {"lattice_angstrom": [[11.155, 0.0, 0.0], [0.0, 11.155, 0.0], [0.0, 0.0, 11.155]], "sites_fractional": [["Al", 0.6587, 0.5951, 0.5574], ["O", 0.872, 0.7133, 0.5611], ["O", 0.6837, 0.7217, 0.946], ["O", 0.0898, 0.4105, 0.3721], ["Al", 0.134, 0.565, 0.0473], ["Al", 0.0027, 0.7157, 0.905], ["O", 0.7764, 0.8995, 0.8022], ["Al", 0.9693, 0.6406, 0.6676], ["Al", 0.2313, 0.1253, 0.8114], ["Al", 0.3086, 0.9908, 0.5721], ["Al", 0.4568, 0.8892, 0.1399], ["O", 0.488, 0.4109, 0.3481], ["O", 0.5149, 0.8252, 0.4322], ["O", 0.7008, 0.9408, 0.5803], ["O", 0.2566, 0.285, 0.7806], ["Al", 0.4247, 0.7331, 0.8716], ["Al", 0.6071, 0.6541, 0.0671], ["O", 0.7392, 0.2359, 0.4233], ["Al", 0.2083, 0.0066, 0.3251], ["Al", 0.1627, 0.7752, 0.4574], ["O", 0.5317, 0.8378, 0.8258], ["Al", 0.0721, 0.5446, 0.2913], ["O", 0.3339, 0.0287, 0.4221], ["O", 0.0065, 0.5036, 0.1441], ["O", 0.2049, 0.1677, 0.9805], ["O", 0.7357, 0.4639, 0.5746], ["O", 0.4653, 0.2194, 0.2963], ["B", 0.0224, 0.1552, 0.1922], ["O", 0.6736, 0.5006, 0.8235], ["O", 0.1507, 0.2996, 0.5418], ["B", 0.9587, 0.391, 0.639], ["O", 0.221, 0.8405, 0.3247], ["O", 0.2589, 0.4738, 0.9927], ["Al", 0.8306, 0.9655, 0.2906], ["O", 0.0181, 0.8415, 0.442], ["O", 0.9104, 0.3749, 0.7461], ["O", 0.7349, 0.5724, 0.1293], ["O", 0.0866, 0.717, 0.7401], ["O", 0.2609, 0.1112, 0.6525], ["Al", 0.9863, 0.9838, 0.5067], ["Al", 0.4227, 0.4632, 0.9769], ["O", 0.2826, 0.4571, 0.6089], ["O", 0.3416, 0.0157, 0.1953], ["Al", 0.7238, 0.6471, 0.813], ["Al", 0.9484, 0.423, 0.8955], ["Al", 0.9102, 0.884, 0.0596], ["B", 0.5902, 0.4162, 0.8174], ["Al", 0.0108, 0.1733, 0.932], ["Al", 0.5493, 0.2982, 0.1795], ["Al", 0.2889, 0.718, 0.2373], ["O", 0.5022, 0.5548, 0.563], ["O", 0.6076, 0.0763, 0.841], ["O", 0.1382, 0.1102, 0.2151], ["O", 0.5557, 0.972, 0.239], ["O", 0.3886, 0.6449, 0.3267], ["O", 0.976, 0.8797, 0.9133], ["Al", 0.4003, 0.5283, 0.6772], ["O", 0.9734, 0.1509, 0.0843], ["O", 0.7086, 0.3269, 0.2041], ["Al", 0.2827, 0.2775, 0.6191], ["Al", 0.4652, 0.0615, 0.334], ["O", 0.9503, 0.9283, 0.2035], ["O", 0.3547, 0.6635, 0.7432], ["O", 0.0299, 0.5543, 0.9198], ["O", 0.8784, 0.662, 0.795], ["Al", 0.7705, 0.3191, 0.5514], ["Al", 0.7982, 0.2241, 0.2799], ["O", 0.3997, 0.2755, 0.5002], ["Al", 0.2296, 0.0594, 0.0887], ["Al", 0.6152, 0.7687, 0.3295], ["O", 0.6785, 0.7061, 0.6714], ["O", 0.8547, 0.0337, 0.4335], ["O", 0.7692, 0.8236, 0.3386], ["O", 0.9314, 0.3128, 0.5425], ["Al", 0.153, 0.4666, 0.5151], ["O", 0.1519, 0.7185, 0.9897], ["Al", 0.2305, 0.3233, 0.934], ["O", 0.3952, 0.3032, 0.9751], ["Al", 0.6672, 0.8831, 0.9198], ["Al", 0.7247, 0.1762, 0.798], ["O", 0.334, 0.7898, 0.0977], ["B", 0.4471, 0.3043, 0.3945], ["B", 0.2282, 0.8203, 0.0025], ["O", 0.2932, 0.8287, 0.8749], ["O", 0.7319, 0.1901, 0.6403], ["Al", 0.2319, 0.7674, 0.7345], ["O", 0.752, 0.0859, 0.2249], ["Al", 0.4874, 0.5591, 0.4021], ["Al", 0.7193, 0.4228, 0.0791], ["O", 0.4715, 0.6215, 0.9768], ["Al", 0.7191, 0.0913, 0.5083], ["O", 0.9329, 0.6335, 0.3077], ["Al", 0.894, 0.7461, 0.407], ["O", 0.5716, 0.1755, 0.0722], ["O", 0.6109, 0.295, 0.8397], ["O", 0.0759, 0.077, 0.8186], ["O", 0.1781, 0.9277, 0.0339], ["Al", 0.0503, 0.2567, 0.4304], ["O", 0.4457, 0.9578, 0.6443], ["O", 0.561, 0.7533, 0.1793], ["Al", 0.7905, 0.8373, 0.657], ["O", 0.8254, 0.3855, 0.9799], ["O", 0.3842, 0.0845, 0.8624], ["O", 0.6383, 0.6246, 0.3985], ["O", 0.9348, 0.942, 0.6495], ["Al", 0.5537, 0.9283, 0.5341], ["O", 0.8642, 0.1301, 0.8588], ["O", 0.5532, 0.4304, 0.0782], ["O", 0.2314, 0.8467, 0.589], ["Al", 0.4839, 0.9841, 0.7959], ["O", 0.7604, 0.9423, 0.0415], ["O", 0.0972, 0.0769, 0.4412], ["Al", 0.4983, 0.1898, 0.9257], ["O", 0.9169, 0.7248, 0.0545], ["O", 0.0211, 0.4974, 0.6133], ["O", 0.0644, 0.3218, 0.9247], ["O", 0.9629, 0.2159, 0.2885], ["Al", 0.8888, 0.6098, 0.1529], ["O", 0.4687, 0.4519, 0.8044], ["Al", 0.6447, 0.034, 0.114], ["Al", 0.9317, 0.9861, 0.8038], ["O", 0.541, 0.9424, 0.0184], ["O", 0.1855, 0.6089, 0.1991], ["O", 0.1432, 0.6199, 0.4496], ["O", 0.5695, 0.0672, 0.4568]]}, "structure_after_r2scan": {"lattice_angstrom": [[11.183, 0.106, 0.031], [0.106, 11.175, -0.099], [0.031, -0.099, 11.064]], "sites_fractional": [["Al", 0.6576, 0.5934, 0.554], ["O", 0.8741, 0.7169, 0.5608], ["O", 0.6838, 0.7174, 0.9454], ["O", 0.0911, 0.4099, 0.3683], ["Al", 0.134, 0.5686, 0.0458], ["Al", 0.0036, 0.7156, 0.9027], ["O", 0.7764, 0.8979, 0.8048], ["Al", 0.9708, 0.6414, 0.6645], ["Al", 0.231, 0.1273, 0.8136], ["Al", 0.308, 0.9888, 0.5742], ["Al", 0.4568, 0.8893, 0.1394], ["O", 0.491, 0.4062, 0.3419], ["O", 0.5164, 0.8243, 0.4323], ["O", 0.7001, 0.9415, 0.5824], ["O", 0.2559, 0.2865, 0.7823], ["Al", 0.4257, 0.733, 0.8692], ["Al", 0.6064, 0.6499, 0.065], ["O", 0.7341, 0.2357, 0.4263], ["Al", 0.2079, 0.0058, 0.3256], ["Al", 0.1614, 0.7748, 0.4573], ["O", 0.5327, 0.8358, 0.8259], ["Al", 0.0726, 0.5442, 0.2898], ["O", 0.3324, 0.028, 0.4242], ["O", 0.009, 0.504, 0.1405], ["O", 0.2095, 0.1712, 0.9846], ["O", 0.7384, 0.4645, 0.5728], ["O", 0.4639, 0.2159, 0.2979], ["B", 0.021, 0.1545, 0.1937], ["O", 0.6729, 0.4995, 0.8203], ["O", 0.1539, 0.2996, 0.5379], ["B", 0.96, 0.3919, 0.6372], ["O", 0.2217, 0.8396, 0.326], ["O", 0.2594, 0.4764, 0.9931], ["Al", 0.8278, 0.9652, 0.2907], ["O", 0.0173, 0.8423, 0.4407], ["O", 0.9141, 0.3769, 0.7459], ["O", 0.7359, 0.5723, 0.1299], ["O", 0.0872, 0.7166, 0.7386], ["O", 0.2596, 0.1122, 0.6531], ["Al", 0.9847, 0.9856, 0.5072], ["Al", 0.4225, 0.4647, 0.9766], ["O", 0.2807, 0.4578, 0.6097], ["O", 0.3406, 0.0141, 0.1969], ["Al", 0.725, 0.6436, 0.8093], ["Al", 0.9509, 0.4253, 0.8964], ["Al", 0.9098, 0.8828, 0.0605], ["B", 0.5907, 0.4155, 0.816], ["Al", 0.0069, 0.1764, 0.9331], ["Al", 0.5478, 0.3041, 0.1854], ["Al", 0.2892, 0.7176, 0.2343], ["O", 0.5022, 0.5519, 0.5576], ["O", 0.6056, 0.0782, 0.8401], ["O", 0.1371, 0.1105, 0.2171], ["O", 0.5553, 0.9715, 0.2398], ["O", 0.3901, 0.6403, 0.319], ["O", 0.9765, 0.8794, 0.9138], ["Al", 0.4008, 0.5265, 0.6735], ["O", 0.9727, 0.1503, 0.085], ["O", 0.7087, 0.3276, 0.2055], ["Al", 0.2824, 0.278, 0.6205], ["Al", 0.4634, 0.0605, 0.3368], ["O", 0.9501, 0.9292, 0.2046], ["O", 0.3563, 0.664, 0.7395], ["O", 0.033, 0.5551, 0.9167], ["O", 0.8791, 0.6611, 0.7933], ["Al", 0.7718, 0.3181, 0.5546], ["Al", 0.7956, 0.2236, 0.2825], ["O", 0.4038, 0.2797, 0.5035], ["Al", 0.2307, 0.0608, 0.0891], ["Al", 0.6168, 0.7671, 0.3274], ["O", 0.6791, 0.7045, 0.6687], ["O", 0.8519, 0.0332, 0.4351], ["O", 0.7688, 0.8233, 0.3374], ["O", 0.9326, 0.3112, 0.541], ["Al", 0.1542, 0.4656, 0.5124], ["O", 0.1522, 0.7206, 0.9882], ["Al", 0.231, 0.3251, 0.9377], ["O", 0.3962, 0.3066, 0.9765], ["Al", 0.6678, 0.8779, 0.9221], ["Al", 0.7229, 0.1753, 0.801], ["O", 0.3347, 0.7902, 0.0961], ["B", 0.4486, 0.3022, 0.3951], ["B", 0.228, 0.8218, 0.0014], ["O", 0.2929, 0.8291, 0.8739], ["O", 0.7335, 0.1911, 0.6433], ["Al", 0.2316, 0.7668, 0.7338], ["O", 0.7492, 0.0863, 0.2269], ["Al", 0.4896, 0.5572, 0.3958], ["Al", 0.7201, 0.422, 0.0812], ["O", 0.4716, 0.6212, 0.9735], ["Al", 0.716, 0.0916, 0.5109], ["O", 0.9322, 0.6323, 0.3073], ["Al", 0.8948, 0.748, 0.4062], ["O", 0.5708, 0.1781, 0.0753], ["O", 0.6121, 0.296, 0.8435], ["O", 0.0767, 0.0776, 0.8223], ["O", 0.1779, 0.93, 0.0343], ["Al", 0.0512, 0.2563, 0.4291], ["O", 0.4446, 0.9562, 0.6465], ["O", 0.5609, 0.7535, 0.1772], ["Al", 0.7902, 0.8373, 0.6576], ["O", 0.8272, 0.3876, 0.9793], ["O", 0.384, 0.086, 0.8639], ["O", 0.6384, 0.622, 0.394], ["O", 0.9341, 0.9446, 0.6504], ["Al", 0.5542, 0.9276, 0.5358], ["O", 0.8625, 0.1303, 0.8612], ["O", 0.5542, 0.4344, 0.0793], ["O", 0.2304, 0.8468, 0.5896], ["Al", 0.4848, 0.9828, 0.7992], ["O", 0.7585, 0.9394, 0.0445], ["O", 0.0949, 0.0763, 0.4419], ["Al", 0.4979, 0.1902, 0.9284], ["O", 0.917, 0.724, 0.054], ["O", 0.0207, 0.497, 0.6097], ["O", 0.0644, 0.3219, 0.9284], ["O", 0.9596, 0.2155, 0.291], ["Al", 0.889, 0.6093, 0.1511], ["O", 0.4695, 0.4503, 0.8002], ["Al", 0.6419, 0.0352, 0.1158], ["Al", 0.9317, 0.986, 0.806], ["O", 0.5402, 0.9442, 0.0176], ["O", 0.1831, 0.6125, 0.1986], ["O", 0.143, 0.6197, 0.4497], ["O", 0.5671, 0.0666, 0.4605]]}, "run_times": ["r²SCAN and HSE06 on the channel's crystal in our DFT code (8 atoms): 8 s on 16 vCPUs (Intel Xeon).", "melt and quench of the insulator on the channel with PET-MAD, 10 runs (300 atoms): 664 to 3,143 s each on 16 vCPUs (AMD EPYC, Intel Xeon).", "r²SCAN relaxation of the stack in our DFT code, 10 runs (396 atoms): 184 to 612 s each on 16 vCPUs (Intel Xeon).", "melt, quench and vibrations of the glass with PET-MAD, on its energy's gradient, 6 runs (125 atoms): 2,302 to 2,763 s each on 4 vCPUs (Intel Xeon).", "r²SCAN relaxation of the glass in our DFT code, 6 runs (125 atoms): 139 to 656 s each on 16 vCPUs (AMD EPYC).", "levels of the glass in our DFT code, once with HSE06 and twice with dielectric-dependent PBE0, 6 runs (125 atoms): 129 to 188 s each on 16 vCPUs (AMD EPYC)."]}